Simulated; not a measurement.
{"formula": "LaSc2Ir9", "space_group": "R-3m", "property": "electric field gradients and quadrupole couplings", "method": {"name": "r²SCAN", "program": "dft", "known_error": "These runs use's own PAW data, which differ from the ground state's."}, "notes": ["The gradients are for atoms at rest. Vzz is the tensor's principal value of largest size. A coupling is the size of eQVzz/h, for the isotope's tabulated quadrupole moment Q (Stone, IAEA, INDC(NDS)-0833, 2021). A site's number counts its element's sites in the structure's order.", "Spin–orbit coupling is left out, which can move the gradients at and beside Ir. In our tests it moved some heavy elements' by next to nothing, and Bi's in Bi₂Se₃ by over half."], "caution": "Some of these results are doubtful; see the notes after them.", "values": {"sites": {"La": {"Vzz_1e21_V_per_m2": 12.6, "asymmetry": 0.0, "isotope": "139La", "quadrupole_coupling_size_MHz": 62.6, "highest_NQR_line_MHz": 13.4}, "Sc": {"Vzz_1e21_V_per_m2": 1.18, "asymmetry": 0.0, "isotope": "45Sc", "quadrupole_coupling_size_MHz": 6.29, "highest_NQR_line_MHz": 1.35}, "Ir1": {"Vzz_1e21_V_per_m2": -20.8, "asymmetry": 0.0, "Vzz_axis": "along c", "isotope": "191Ir", "quadrupole_coupling_size_MHz": 411, "highest_NQR_line_MHz": 206}, "Ir2": {"Vzz_1e21_V_per_m2": -14.8, "asymmetry": 0.0, "Vzz_axis": "along c", "isotope": "191Ir", "quadrupole_coupling_size_MHz": 293, "highest_NQR_line_MHz": 146}, "Ir3": {"Vzz_1e21_V_per_m2": -17.4, "asymmetry": 0.45, "Vzz_axis": "at 35° to its shortest bond (to Ir)", "isotope": "191Ir", "quadrupole_coupling_size_MHz": 344, "highest_NQR_line_MHz": 178}}}, "structure": {"cell": {"a": 5.262, "c": 25.744}, "sites": [["La", "3a", 0, 0, 0], ["Sc", "6c", 0, 0, 0.1401], ["Ir", "3b", 0, 0, 0.5], ["Ir", "6c", 0, 0, 0.3343], ["Ir", "18h", 0.1648, 0.8352, 0.2485]], "relaxed_in": "r²SCAN", "starting_structure": "a calculated one from the Alexandria database"}, "ground_state": {"method": "r²SCAN", "program": "dft", "energy_above_hull_meV_per_atom": 66, "magnetic_order": "none"}, "notes_on_the_results": {"notes": ["By Löwdin's projections in the DFT code, Ir1's d orbitals hold 7.94 electrons, and dxy + dx²−y² − (dxz + dyz)/2 − dz² is +0.21, with z along the axis of Vzz; Ir2's d orbitals hold 7.96 electrons, and dxy + dx²−y² − (dxz + dyz)/2 − dz² is +0.33, with z along the axis of Vzz; Ir3's d orbitals hold 7.94 electrons, and dxy + dx²−y² − (dxz + dyz)/2 − dz² is +0.22, with z along the axis of Vzz. These counts move charge from anions to cations, so they compare only between sites with like neighbours, and to about 0.03 electron. A positive imbalance makes Vzz more positive, but uneven p orbitals, which aren't counted, often outweigh it.", "The gradient at Ir1, Ir2 and Ir3 is less sure than the known error says.", "At La and Sc, a coarser mesh of k-points may change the gradient by up to a quarter, or by 0.04 × 10²¹ V/m² where it is small."]}, "run_times": {"this_property": ["r²SCAN single point with electric field gradients (12 atoms, 864 k-points): 86 s on 4 vCPUs (Intel Xeon).", "r²SCAN single point with electric field gradients on a coarser k-mesh as a check (12 atoms, 500 k-points): 51 s on 4 vCPUs (Intel Xeon).", "r²SCAN single point (12 atoms, 500 k-points): 47 s on 4 vCPUs (Intel Xeon).", "Together these used 12 vCPU-minutes."]}}